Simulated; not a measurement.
{"formula": "PaCo5P2", "space_group": "Immm", "property": "electric field gradients and quadrupole couplings", "method": {"name": "r²SCAN", "program": "dft", "known_error": "In our tests on 74 crystals, none a known magnet or with a U, 83 quadrupole couplings lay typically 10% from the measured ones, but small ones can be far off, and in four salts with nearly degenerate d orbitals Fe's Mössbauer splittings were mostly 1.6 to 3 times too large."}, "notes": ["The gradients are for atoms at rest. Vzz is the tensor's principal value of largest size. A coupling is the size of eQVzz/h, for the isotope's tabulated quadrupole moment Q (Stone, IAEA, INDC(NDS)-0833, 2021). A site's number counts its element's sites in the structure's order.", "Spin–orbit coupling is left out, which can move the gradients at and beside Pa. In our tests it moved some heavy elements' by next to nothing, and Bi's in Bi₂Se₃ by over half.", "The gradients are those of the magnetic state, whose order, uneven filling of the orbitals or slight distortion can give a site a gradient or an asymmetry that the structure's symmetry forbids. Where it makes a site's atoms differ, the largest is given. An NQR line leaves out the hyperfine field of that order, which would split it.", "The remaining notes are on the crystal's structure and ground state.", "Few compounds of Pa have been made, so a missing competing phase is likelier than usual.", "r²SCAN puts the magnetic metals Cr, Fe and Co too low in energy beside many of their compounds, so one that has been made can seem unstable, most of all where that element is among its competing phases.", "DFT can miss strong correlation in the 5f bands of protactinium, so the real states at the Fermi level may be quite different."], "caution": "Some of these results are doubtful; see the notes after them.", "structure": {"cell": {"a": 3.589, "b": 6.246, "c": 8.77}, "sites": [["Pa", "2a", 0, 0, 0], ["Co", "2d", 0.5, 0, 0.5], ["Co", "8l", 0, 0.1951, 0.3539], ["P", "4j", 0.5, 0, 0.2593]], "relaxed_in": "r²SCAN", "starting_structure": "a calculated one from the Open Quantum Materials Database"}, "values": {"sites": {"Pa": {"Vzz_1e21_V_per_m2": null}, "Co1": {"Vzz_1e21_V_per_m2": 1.72, "asymmetry": 0.42, "Vzz_axis": "along a", "isotope": "59Co", "quadrupole_coupling_size_MHz": 17.4, "highest_NQR_line_MHz": 3.67}, "Co2": {"Vzz_1e21_V_per_m2": -2.23, "asymmetry": 0.35, "Vzz_axis": "at 53° to its shortest bond (to P)", "isotope": "59Co", "quadrupole_coupling_size_MHz": 22.7, "highest_NQR_line_MHz": 4.8}, "P": {"Vzz_1e21_V_per_m2": 3.04, "asymmetry": 0.33}}}, "ground_state": {"method": "r²SCAN", "program": "dft", "energy_above_hull_meV_per_atom": 72, "magnetic_order": "ferrimagnetic", "kind_of_order_is_decided_in_this_method": false}, "notes_on_the_results": {"notes": ["In 10²¹ V/m², Vzz comes out as −15.8 (asymmetry 0.67) at Pa. That isn't given as a value, since the f shell may be partly filled, and this calculation can't be relied on for which of its orbitals are filled.", "By Löwdin's projections, Co1's d orbitals hold 7.96 electrons, and dxy + dx²−y² − (dxz + dyz)/2 − dz² is +0.07, with z along the axis of Vzz; Co2's d orbitals hold 7.94 electrons, and dxy + dx²−y² − (dxz + dyz)/2 − dz² is −0.01, with z along the axis of Vzz. These counts move charge from anions to cations, so they compare only between sites with like neighbours, and to about 0.03 electron. A positive imbalance makes Vzz more positive, but uneven p orbitals, which aren't counted, often outweigh it.", "At P, a coarser mesh of k-points may change the gradient by up to a quarter, or by 0.04 × 10²¹ V/m² where it is small.", "The remaining notes are on the crystal's structure and ground state.", "The magnetic order is undecided, since the lowest states are too close to rank with confidence. DFT often gives a metal weak moments that the real one lacks, so this one's may not be real."]}, "run_times": {"this_property": ["r²SCAN single point with electric field gradients, 2 runs (8 atoms, spin-polarised): 70 s (4,320 k-points) and 2.6 min (2,160 k-points) on 16 vCPUs.", "r²SCAN single point (8 atoms, 864 k-points, spin-polarised): 24 s on 16 vCPUs (AMD EPYC).", "Together these used 66 vCPU-minutes."]}}